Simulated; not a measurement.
{"formula": "Na4U3NpN8", "space_group": "R-3m", "property": "orbital make-up of the electronic states", "method": {"name": "r²SCAN, with Löwdin's projections of the states", "program": "our DFT code", "known_error": "In our tests on 61 crystals, our DFT code and VASP agreed within 0.05 eV on a centre and 1 point on a share nine times in ten, but another choice of orbitals often changes a share by 10 to 60% of itself, and typically moves a centre by 0.1 eV, or by 0.3 for an early metal's d and 0.7 for a metal's p."}, "notes": ["Our DFT code projects the states on free atoms' orbitals, made orthogonal by Löwdin's method, and our own script averages over energy, so counts and shares are approximate.", "A shell's centre is the mean energy of the middle 80% of its filled states, over all its element's atoms, and its marks are the means around their 10% and 90% points. Its count includes its share of the bonds, so a formally empty shell has one too.", "What a shell has below the lowest energy that is counted, as in the 2s bands of N, O and F, is left out, so its count can be short.", "Energies are from the valence-band top, and states are counted down to −12 eV. A shell may have gaps between its marks, so its centre is a mean and needn't be a level. Weight in a distant band can pull a mark far out, and the centre too.", "In reality the 5f states of U and Np are much changed by spin–orbit coupling and by correlation, which are left out, so their figures are only a rough guide.", "The shares of the highest filled and the lowest empty state are means over any states that are degenerate with them. Those within 0.3 eV can differ, since a flatter band nearby can outweigh that state.", "The rest of the states lies in shells that aren't named, such as most elements' outer s, or in no orbital, as between the atoms. Most metals' empty p shells aren't projected on, so their neighbours' counts and shares take in part of that weight.", "The d shells of U and Np are wide enough to take in part of the neighbours' states, so their weight in the filled states can be too high.", "The remaining notes are on the crystal's structure and ground state.", "A partly filled 5f shell has several states in r²SCAN, and a calculation can end in one that is up to 0.1 eV per atom above the lowest, with another gap and another ranking of the magnetic orders. In our tests against measurement, r²SCAN bound U₂N₃ too strongly, by 0.12 to 0.15 eV per atom, though it had UN's formation energy right.", "The ground state's moments on uranium and neptunium are the spins alone, without the orbital moments that spin–orbit coupling brings. The real moments on uranium and neptunium, and their order, may be quite different, or they may vanish.", "r²SCAN puts the filled 5f levels of uranium and neptunium too high and the empty ones too low, so the real gap may be much wider than r²SCAN's.", "The ground state's two gaps alone don't show whether spin–orbit coupling has inverted the bands.", "With spin–orbit coupling a gap in r²SCAN is usually too narrow, unless the bands are inverted, so it needn't be nearer the real one than the gap without.", "r²SCAN can choose the wrong magnetic order, or give one to a crystal that really has none."], "caution": "The crystal's structure or ground state is in some doubt; see the notes after the results.", "structure": {"cell": {"a": 7.035, "c": 16.824}, "sites": [["Na", "3a", 0, 0, 0], ["Na", "9e", 0.5, 0, 0], ["U", "9d", 0.5, 0, 0.5], ["Np", "3b", 0, 0, 0.5], ["N", "6c", 0, 0, 0.2288], ["N", "18h", 0.1604, 0.8396, 0.1059]], "relaxed_in": "r²SCAN", "starting_structure": "a calculated one from the Alexandria database"}, "values": {"filled_shells": {"U 6d": {"electrons_per_atom": 1.9, "centre_eV": -3.76, "lower_mark_eV": -4.8, "upper_mark_eV": -2.3}, "U 5f": {"electrons_per_atom": 2.6, "centre_eV": -1.96, "lower_mark_eV": -3.6, "upper_mark_eV": -0.2}, "Np 6d": {"electrons_per_atom": 1.7, "centre_eV": -3.55, "lower_mark_eV": -4.7, "upper_mark_eV": -2.2}, "Np 5f": {"electrons_per_atom": 3.8, "centre_eV": -1.13, "lower_mark_eV": -3.0, "upper_mark_eV": -0.4}, "N 2p": {"electrons_per_atom": 3.8, "centre_eV": -3.07, "lower_mark_eV": -4.5, "upper_mark_eV": -1.8}}, "shares_within_0.3_eV_of_the_valence_band_top_percent": {"U 5f": 93, "N 2p": 3, "Np 5f": 2, "the rest": 1}, "shares_within_0.3_eV_of_the_conduction_band_bottom_percent": {"U 5f": 92, "Np 5f": 3, "N 2p": 2, "U 6d": 1, "Np 6d": 1, "the rest": 2}, "shares_of_the_highest_filled_state_percent": {"U 5f": 91, "N 2p": 5, "Np 5f": 3, "the rest": 1}, "shares_of_the_lowest_empty_state_percent": {"U 5f": 87, "Np 5f": 7, "N 2p": 3, "U 6d": 1, "the rest": 2}, "other_spins_edge_below_the_valence_band_top_eV": 1.33, "other_spins_edge_above_the_conduction_band_bottom_eV": 0.16, "top_and_bottom_have_opposite_spins": false}, "ground_state": {"method": "r²SCAN", "program": "our DFT code", "energy_above_hull_meV_per_atom": 7, "magnetic_order": "ferromagnetic", "kind_of_order_is_decided_in_this_method": false}, "notes_on_the_results": {"notes": ["The remaining notes are on the crystal's structure and ground state.", "A distortion to a lower symmetry strains the crystal by up to 0.3% and shifts atoms by up to 0.06 Å, which is averaged out in the structure that is given."]}, "run_times": {"this_property": ["Our DFT code, r²SCAN single point with density of states (32 atoms, 60 k-points, 384-point k-mesh for the density of states, spin-polarised): 8.5 min on 16 vCPUs (AMD EPYC)."]}}